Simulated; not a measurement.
{"material": "amorphous Si₆₉Ca₃₁ oxynitride with 10% N", "family": "silicate glasses and oxynitrides", "design": {"base": "Si", "second": "Ca", "second_percent": 31, "third": null, "third_percent": 0, "fourth": null, "fourth_percent": 0, "nitrogen": 10}, "nominal_atomic_percent": {"Ca": 11.88, "N": 6.17, "O": 55.51, "Si": 26.44}, "method": "One cell of this glass, which learned potentials quenched from the melt and DFT then relaxed. One cell's values scatter about the glass's. Springs kept the hot anions from pairing. So fast a quench leaves more disorder than a real glass has, and the composition may really crystallise or unmix. VASP then calculated the cells in r²SCAN+rVV10 at one k-point, without spin. A cell counts as relaxed if no force is over 0.15 eV/Å. A learned potential proposes how the ions follow a strain or a field, and directions in which it slides are pinned. That can leave one cell's modulus a fifth too high. The moduli are Voigt's averages, an upper bound. Neighbours are counted within 1.32 times the cation's usual distance to its three nearest anions, and their means are over the cations. The mean bond length averages each kind of bond's median. The formation energy is from the elements' crystals and molecules, whose runs had their own cutoff and k-meshes, with no correction. The electrons' responses are plain r²SCAN's. The spectrum is of independent electrons on a finer mesh, with the empty bands raised by HSE06's shift. Tauc's line is fitted where α is 30,000 to 200,000 per cm, and no gap is given where it ends well below the cells' lowest transitions. The index is at 633 nm, from ε∞ in a finite field, with that spectrum's dispersion.", "check_against_measurements": {"summary": "Against measurements on dense films and bulk glasses of oxides and oxynitrides, this method's mean error, and its root-mean-square error in a change, were: density 1% low and 5% (45 cases); Young's modulus 18% low and 21% (29 cases); index 1% high and 3% (34 cases); dielectric constant κ 3% low and 37% (76 cases); Tauc gap 13% low and 23% (31 cases, and 1 with no value). Over amorphous materials of all sorts, they were 1% high and 2% for 50 bond lengths, and 1% high and 13% for 53 coordination numbers. No formation energy or thermal conductivity was compared.", "properties": {"density": {"bar": "met", "least_change_taken_as_resolved": "12%"}, "Young's modulus": {"bar": "missed, with an error in a change of 21% (23% among films), against a bar of 11% and 64% for predicting no change", "least_change_taken_as_resolved": "26%"}, "refractive index": {"bar": "missed, with an error in a change of 4.1% among films, against a bar of 3.5% and 19% for predicting no change", "least_change_taken_as_resolved": "7%"}, "dielectric constant κ": {"bar": "missed, with an error in a change of 37% (45% among films), against a bar of 15% and 90% for predicting no change", "least_change_taken_as_resolved": "45%"}, "Tauc gap": {"bar": "missed, with an error in a change of 23%, against a bar of 9% and 39% for predicting no change", "least_change_taken_as_resolved": "26%"}, "mean bond length": {"bar": "missed, with an error in a change of 2.7% among films, against a bar of 2% and 22% for predicting no change", "least_change_taken_as_resolved": "4%"}, "mean coordination number": {"bar": "missed, with an error in a change of 13% (15% among films), against a bar of 10% and 69% for predicting no change", "least_change_taken_as_resolved": "17%"}}}, "atoms_in_the_cell": {"Ca": 12, "N": 6, "O": 55, "Si": 26}, "density_g_per_cm3": 2.783, "youngs_modulus_gpa": 87.099, "mean_coordination": 4.711, "mean_bond_length_angstrom": 1.97, "formation_energy_ev_per_atom": -2.917, "bulk_modulus_gpa": 61.486, "shear_modulus_gpa": 34.456, "failures": [], "structure_from_the_learned_potential": {"cubic_cell_side_angstrom": 10.993, "positions_angstrom": {"Ca": [[5.504, 9.859, 9.666], [0.871, 2.331, 3.436], [4.9, 5.608, 6.772], [5.721, 1.691, 6.684], [3.438, 3.927, 0.554], [8.693, 0.484, 4.158], [10.946, 2.407, 7.258], [3.973, 5.898, 3.178], [6.085, 2.245, 9.964], [9.875, 5.278, 2.065], [10.132, 6.753, 7.831], [9.822, 8.657, 10.771]], "N": [[1.614, 4.222, 9.218], [2.294, 10.509, 9.709], [9.276, 4.497, 6.826], [5.008, 7.904, 3.585], [2.897, 4.792, 5.056], [1.518, 8.75, 5.492]], "O": [[9.323, 9.88, 2.76], [2.153, 1.782, 8.3], [8.36, 3.607, 1.291], [8.54, 1.379, 10.882], [6.72, 3.942, 5.873], [10.266, 7.779, 4.155], [1.75, 0.075, 4.199], [1.058, 6.369, 6.389], [8.489, 4.473, 4.113], [5.135, 8.532, 0.863], [3.542, 8.11, 9.933], [6.596, 8.517, 5.881], [6.292, 6.115, 4.922], [9.825, 2.385, 5.13], [6.942, 5.412, 8.127], [4.136, 3.191, 9.619], [5.821, 7.137, 9.806], [10.81, 0.158, 10.6], [3.628, 9.938, 2.521], [0.402, 4.226, 0.761], [6.218, 10.133, 2.545], [6.735, 0.195, 5.466], [5.801, 0.462, 0.299], [6.897, 5.341, 2.525], [1.626, 8.204, 8.18], [7.487, 1.343, 2.271], [3.625, 3.56, 7.211], [3.095, 3.236, 2.712], [4.956, 1.374, 2.734], [2.734, 10.706, 6.842], [1.53, 2.524, 5.703], [10.045, 1.824, 2.249], [6.846, 10.144, 7.985], [7.264, 2.794, 8.09], [7.215, 5.253, 10.822], [9.55, 0.647, 8.349], [8.825, 10.037, 6.213], [4.553, 0.613, 8.469], [10.442, 2.661, 9.649], [3.63, 7.289, 6.694], [4.042, 2.251, 5.026], [5.696, 3.44, 0.915], [4.066, 6.088, 0.786], [8.57, 7.043, 9.46], [1.574, 6.598, 3.796], [0.024, 4.659, 4.57], [9.449, 7.417, 1.664], [0.182, 10.938, 6.507], [7.776, 7.876, 3.66], [1.642, 2.065, 10.906], [5.492, 3.854, 3.725], [1.222, 8.92, 2.776], [10.094, 9.027, 8.319], [1.624, 0.182, 1.528], [0.95, 8.328, 10.736]], "Si": [[2.86, 3.263, 8.674], [1.563, 10.425, 5.757], [9.903, 10.285, 7.405], [7.198, 6.249, 9.56], [7.658, 4.116, 7.261], [9.592, 3.978, 5.238], [9.788, 1.194, 9.866], [4.402, 2.673, 3.459], [2.123, 7.673, 6.73], [6.405, 7.719, 4.467], [2.037, 8.735, 9.688], [0.853, 8.049, 4.072], [9.173, 8.324, 2.982], [2.099, 10.256, 2.758], [4.582, 7.31, 10.915], [5.004, 9.063, 2.43], [1.418, 0.447, 10.922], [7.144, 9.962, 6.439], [6.073, 0.601, 1.86], [6.904, 4.427, 1.187], [8.714, 2.019, 1.44], [2.979, 0.378, 8.339], [1.402, 5.488, 5.017], [6.835, 4.719, 4.199], [2.93, 3.267, 5.727], [0.738, 3.437, 10.412]]}}, "structure_relaxed_by_dft": {"cubic_cell_side_angstrom": 10.908, "positions_angstrom": {"Ca": [[5.45, 9.783, 9.596], [0.87, 2.288, 3.41], [4.883, 5.553, 6.773], [5.693, 1.69, 6.64], [3.321, 3.902, 0.601], [8.625, 0.456, 4.139], [10.844, 2.374, 7.194], [4.039, 5.837, 3.155], [5.969, 2.254, 9.891], [9.824, 5.252, 2.082], [10.362, 6.575, 8.093], [9.682, 8.646, 10.75]], "N": [[1.484, 4.24, 8.997], [2.233, 10.447, 9.634], [9.269, 4.417, 6.789], [4.932, 7.873, 3.593], [2.928, 4.744, 4.995], [1.545, 8.676, 5.418]], "O": [[9.255, 9.803, 2.694], [2.114, 1.792, 8.229], [8.265, 3.626, 1.291], [8.403, 1.392, 10.788], [6.704, 3.89, 5.846], [10.198, 7.683, 4.075], [1.792, 0.086, 4.15], [1.089, 6.302, 6.323], [8.432, 4.475, 4.073], [5.207, 8.419, 0.847], [3.505, 8.091, 9.898], [6.492, 8.436, 5.913], [6.195, 6.052, 4.911], [9.748, 2.344, 5.044], [6.927, 5.371, 8.048], [4.039, 3.276, 9.57], [5.766, 7.092, 9.651], [10.678, 0.197, 10.522], [3.615, 9.851, 2.346], [0.388, 4.318, 0.675], [6.227, 10.031, 2.53], [6.686, 0.186, 5.441], [5.778, 0.446, 0.288], [6.749, 5.331, 2.526], [1.629, 8.111, 8.116], [7.432, 1.36, 2.285], [3.635, 3.516, 7.148], [3.042, 3.154, 2.705], [4.895, 1.291, 2.719], [2.756, 10.621, 6.795], [1.51, 2.516, 5.662], [10.003, 1.862, 2.16], [6.841, 10.084, 7.976], [7.237, 2.759, 8.069], [7.041, 5.183, 10.715], [9.46, 0.632, 8.254], [8.767, 9.909, 6.158], [4.522, 0.667, 8.458], [10.272, 2.69, 9.555], [3.659, 7.258, 6.659], [4.006, 2.167, 5.0], [5.592, 3.378, 0.967], [4.041, 6.026, 0.77], [8.559, 6.944, 9.463], [1.598, 6.538, 3.725], [0.048, 4.609, 4.487], [9.281, 7.335, 1.634], [0.202, 10.84, 6.449], [7.699, 7.838, 3.703], [1.58, 2.126, 10.782], [5.478, 3.742, 3.724], [1.212, 8.874, 2.714], [10.055, 8.929, 8.297], [1.602, 0.254, 1.511], [0.883, 8.214, 10.632]], "Si": [[2.796, 3.293, 8.573], [1.59, 10.345, 5.699], [9.846, 10.161, 7.349], [7.156, 6.199, 9.475], [7.655, 4.07, 7.227], [9.541, 3.943, 5.181], [9.642, 1.208, 9.764], [4.366, 2.597, 3.435], [2.141, 7.61, 6.656], [6.314, 7.665, 4.487], [1.99, 8.677, 9.624], [0.866, 7.98, 4.002], [9.069, 8.249, 2.958], [2.112, 10.195, 2.693], [4.569, 7.245, 10.813], [4.997, 8.98, 2.396], [1.367, 0.5, 10.826], [7.096, 9.87, 6.421], [6.047, 0.58, 1.851], [6.785, 4.403, 1.196], [8.634, 2.041, 1.42], [2.954, 0.398, 8.284], [1.427, 5.428, 4.946], [6.775, 4.668, 4.196], [2.927, 3.228, 5.672], [0.665, 3.482, 10.258]]}}, "run_times": ["melt and quench on the learned potential PET-MAD-S 1.6 (with VASP's single points, to correct its pressure), 6 runs (97 to 99 atoms): 5,575 to 8,049 s each on 4 vCPUs (AMD EPYC).", "r²SCAN+rVV10 relaxation in VASP, 6 runs (97 to 99 atoms): 322 to 678 s each on 16 vCPUs (AMD EPYC, Intel Xeon).", "r²SCAN response to a field in VASP, 4 runs (97 to 99 atoms): 1,459 to 1,830 s each on 16 vCPUs (AMD EPYC).", "r²SCAN+rVV10 force constants in VASP, 4 runs (97 to 99 atoms): 632 to 898 s each on 16 vCPUs (AMD EPYC).", "r²SCAN+rVV10 elastic constants in VASP, 6 runs (97 to 99 atoms): 748 to 2,050 s each on 16 vCPUs (AMD EPYC, Intel Xeon).", "HSE06 levels in VASP, 4 runs (97 to 99 atoms): 143 to 193 s each on 16 vCPUs (AMD EPYC).", "r²SCAN optical spectrum in VASP, 4 runs (97 to 99 atoms): 381 to 610 s each on 16 vCPUs (AMD EPYC, Intel Xeon).", "r²SCAN response to a field in VASP (again, by damped steps, as the Born charges had missed their sum rule) (99 atoms): 2,820 s on 16 vCPUs (AMD EPYC)."]}